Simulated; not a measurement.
{"formula": "NaLi6IrO6", "space_group": "C2/m", "property": "magnetic ordering temperature, exchange couplings and magnons", "method": {"name": "r²SCAN fit to collinear orders' energies, with a classical Monte Carlo", "program": "The DFT code and UppASD 6.0.2", "known_error": "On insulators in our tests, it came within a quarter of the measured ordering temperature for 8 of 17, and was mostly too high."}, "notes": ["These values belong to the calculated collinear order, which may well not be the real one, and another order would have others.", "The couplings are from the energies of collinear orders, with the relaxed crystal held. 17 runs were made, in cells of up to 56 atoms. The k-meshes have 45 to 90 points.", "The model leaves out anisotropy, which can hold a collinear order against a small gain.", "The Curie–Weiss temperature is much rougher than an ordering temperature, and can have the wrong sign where couplings compete.", "A coupling's neighbours are the number of such pairs that an atom of its first site has, on average.", "With the same couplings, quantum spins S would have mean-field and Curie–Weiss temperatures (S + 1)/S times as large as these classical ones.", "The values leave out spin–orbit coupling.", "The remaining notes are on the crystal's structure and ground state.", "The magnetic orders were compared without spin–orbit coupling, which is strong on Ir, and can change which is lowest.", "r²SCAN can choose the wrong magnetic order, or give one to a crystal that really has none."], "caution": "Some of these results are doubtful; see the notes after them.", "values": {"neel_temperature_K": null, "mean_field_temperature_K": null, "curie_weiss_temperature_K": 15, "model_keeps_the_order": false, "magnon_bandwidth_meV": null, "mean_spins_with_what_they_induce_μB": {"Ir": 2.0}, "chief_couplings": [{"pair": "Ir–Ir", "distance_Å": 5.15, "neighbours": 2, "spins": "parallel", "J_meV": 1.41}, {"pair": "Ir–Ir", "distance_Å": 5.26, "neighbours": 2, "spins": "opposed", "J_meV": 1.36}, {"pair": "Ir–Ir", "distance_Å": 5.26, "neighbours": 2, "spins": "parallel", "J_meV": 1.35}, {"pair": "Ir–Ir", "distance_Å": 5.83, "neighbours": 2, "spins": "opposed", "J_meV": -1.81}, {"pair": "Ir–Ir", "distance_Å": 6.96, "neighbours": 2, "spins": "opposed", "J_meV": -0.23}, {"pair": "Ir–Ir", "distance_Å": 6.96, "neighbours": 2, "spins": "parallel", "J_meV": -0.22}, {"pair": "Ir–Ir", "distance_Å": 7.01, "neighbours": 2, "spins": "opposed", "J_meV": 0.05}]}, "structure": {"cell": {"a": 5.828, "b": 8.748, "c": 5.15, "beta": 100.94}, "sites": [["Na", "2a", 0, 0, 0], ["Li", "4h", 0, 0.1672, 0.5], ["Li", "8j", 0.1639, 0.3299, 0.1436], ["Ir", "2d", 0, 0.5, 0.5], ["O", "4i", 0.2215, 0, 0.6544], ["O", "8j", 0.136, 0.3347, 0.7601]], "relaxed_in": "r²SCAN", "starting_structure": "a calculated one, made by putting other elements into a structure from the Materials Project or the Crystallography Open Database and relaxing it with the learned potential PET-OMat"}, "ground_state": {"method": "r²SCAN", "program": "dft", "energy_above_hull_meV_per_atom": 34, "magnetic_order": "antiferromagnetic"}, "notes_on_the_results": {"notes": ["They are fitted to E = −Σ J e·e over pairs of unit vectors, so a positive J favours parallel spins. There are 7 couplings, out to 7.0 Å, which take in those of longer bonds. The fit misses the energies by 0.04 meV per spin, where those energies span 9.6 meV per spin.", "All of one atom's couplings add up to: Ir +6.34 meV. In such a sum each counts as positive where it favours this order. In the model, parallel spins lie 1.3 meV per spin above this order, with the structure held.", "Cooled in UppASD, the model ends in a spiral or canted state, 0.42 meV per spin below this order. That gain is 11.7% of the cooled state's energy. In that state the Ir–Ir pairs at 5.26 Å that are opposed in this order have a mean cosine of +0.31, and the Ir–Ir pairs at 5.26 Å that are parallel in this order have a mean cosine of +0.31.", "In a classical Monte Carlo (UppASD) the cooled state orders at 16 K, against 27 K in mean field. Since that state isn't the collinear order that was calculated, neither of its temperatures is given as a value.", "The remaining notes are on the crystal's structure and ground state.", "The crystal's relaxation began in space group R-3m with 14 atoms in the primitive cell, and didn't keep that symmetry.", "Without a U, the gap in r²SCAN of a compound with moments on an open d shell can be several times too narrow.", "By the formula's charges, its Ir has four 5d electrons, and in an octahedron spin–orbit coupling usually leaves such an ion with no moment (J = 0). So the real crystal may well have no moments on Ir, and no order of them. In our tests K₂OsBr₆ and Ba₂YIrO₆ kept their moments even with the coupling, though both are really non-magnetic (Warzanowski et al., doi:10.1103/PhysRevB.108.125120, 2023; and Hammerath et al., arXiv:1707.06027, 2017)."]}, "run_times": {"this_property": ["r²SCAN single point, 17 runs (spin-polarised): from 14 s (28 atoms, 90 k-points) to 60 s (56 atoms, 48 k-points) on 16 vCPUs, summing to 9.9 min.", "UppASD, classical Heisenberg Monte Carlo temperature scan with the model's ground state (2 spins and 14 couplings per cell, supercells of some thousands of spins): 43 s on 16 vCPUs (AMD EPYC).", "Together these used 2.8 vCPU-hours."]}}